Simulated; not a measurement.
{"title": "H• breaking the last Si–Si back bond of (*Si)Si(OH)₃, on Si(111), with one H on each top Si atom", "sort": "a radical's attack on the last back bond", "process": "chemical etching, by neutral molecules or atoms in a vacuum, with no ions, light or solvent", "equation": "(*Si)Si(OH)₃ + H(g) → *Si• + SiH(OH)₃(g)", "notation": "A star marks an atom that is bound to the rest of the solid, a dot a dangling bond, and (g) one molecule or atom in the gas.", "surface": "Si(111), with one H on each top Si atom. In place of one H, a further Si atom with OH, OH and OH was bound to the surface.", "molecules": ["H, hydrogen atom"], "series": [{"series": "A radical breaks one of a surface atom's bonds (the etchant: H; the surface: Si(111), with one H on each top Si atom; the site: 1; the bond: to *Si (a back bond); the atom's bonds to the solid: 1; the atom that the radical attacks: the reacting one; the added atom: Si)", "what_changes": "the atom's end groups", "here": "(OH)₃"}], "method": {"slab": "The slab was cut from the bulk crystal, with 3 bilayers and an H-capped back. The lowest bilayer and its H are held. For this record DFT relaxed all but the 27 held atoms of the slab's 78 (Si₅₅H₂₀O₃), in a periodic cell of 11.53 by 11.53 Å at 120° (1.15 nm²) that is 27.5 Å high. The cell's sides and the held atoms' places were set beforehand, with our DFT code, another plane-wave PAW code.", "dft": "Plane-wave PAW DFT in VASP 6.6.1, with a cutoff of 500 eV, a 2×2 mesh of k-points shifted from Γ by 0.5 and 0.5 of a step, Gaussian smearing of 0.01 eV and a dipole correction. Each gas is one molecule in a box, at the same cutoff. The PAW datasets are VASP's H_GW, O_GW_new and Si, whose projectors are applied in real space on slabs. Structures were converged on r²SCAN+rVV10's own forces, to 0.03 eV/Å unless a doubt says otherwise, by our optimiser, in which a learned potential only chooses the next point. Each energy is then a single point from a fresh start, with its total moment held at a whole number. Where a closed shell on a slab had orbitals that polarise easily, or a narrow gap, a start with opposed moments was tried too, and a triplet if that won, if the gap was narrow or, in r²SCAN+rVV10, if one atom had filled and empty levels close together. A molecule with a small gap was tried at other total moments. Other methods began from r²SCAN+rVV10's moments, and on a slab kept an open shell's total. The lowest state is given, and that search can miss a lower one. The values in HSE06-D3(BJ), rev-vdW-DF2 and RPBE are such single points on r²SCAN+rVV10's structures, and not those methods' own minima or saddles. RPBE has no dispersion term, so can put a state that dispersion binds, as it does a large adsorbed molecule, far too high. Short launches in RPBE start each run, seed its spins, and print the charges of r²SCAN+rVV10's orbitals, which they then hold still. Their energies and forces, of which VASP can warn, aren't used. HSE06's exact exchange is on VASP's coarser grid (PRECFOCK = Fast), which by an estimate puts about 1% of such cases off by 0.02 to 0.05 eV, or over 10% of a small value.", "search": "Paths were searched with the potential PET-MAD (PET-MAD-S 1.6, learned from r²SCAN without spin), with D3(BJ) added. From 1 choice of reacting atoms it relaxed 80 poses with the bonds half made, tried to climb from 1 of them to saddles, and drove the bonds from 26 other starts, and found 0 paths. One of the lowest paths was then tried in DFT. Each saddle has a negative curvature in DFT, and was followed down on both sides. A lower path, or another reaction altogether, may exist. Any barrier between the gas and the path's start wasn't searched for in DFT. Beside those counts, a second search from 22 new starts, with another learned potential, offered DFT one further path. The path that is given came from it. Paths that begin after some other reaction were refused. The lowest product was also sought by a second search, from new starts. In a further try DFT led the etchant to the bond along 5 open lines, which PET-MAD had helped to choose. On a line, one of the etchant's atoms was held near points 0.2 Å apart while the rest relaxed roughly, and was then let go. Saddles were sought freely from the humps of any line that ended as asked. Of 5 starts, 3 gave the step's new bonds with no other change, and none took the etchant to another atom or bond. On 1 line of the former, the saddle that was found led elsewhere. That gave no sound path that is over 0.1 eV lower.", "clusters": "A value “on a cluster” is the slab's in HSE06-D3(BJ), plus the named method's less HSE06-D3(BJ)'s on H13O3Si5, which is cut from each structure around the reacting atoms, with H on its 9 cut bonds. A gas is its own cluster. Those runs are PySCF's, all-electron and scalar-relativistic (X2C), with density fitting and no counterpoise correction. The functionals are in x2c-TZVPPall with added diffuse functions, and the VV10 and rVV10 terms are evaluated on densities that were converged without them. CCSD(T) is on restricted Hartree–Fock orbitals in x2c-TZVPPall, with a frozen core, and without the empty natural orbitals that MP2 and HSE06 hardly fill. MP2 adds those orbitals and the step to x2c-QZVPPall with diffuse functions, without extrapolating. Whatever the cluster leaves out, such as most of a molecule's binding by dispersion, stays the hybrid's. As a test of the cut, the change from r²SCAN+rVV10 to HSE06-D3(BJ) in the barrier differs by 0.11 eV between cluster and slab, or 20% of that value. In six steps of deposition, ωB97M-V's values on a cluster lay a mean 0.07 eV (6%) from its values on the whole slab in our DFT code, mostly binding more, and 0.19 eV (25%) for one adsorption.", "zero_point_terms": "They are harmonic, from the vibrations of 12 atoms at and around the reacting bonds, with all the others held. DFT's are from central differences of 0.03 Å, which soften the turning of an X–H, so that a free H₂'s or HF's reads up to about 200i cm⁻¹. "}, "known_errors": ["For five abstractions of H from silanes and germane by H or Br atoms in the gas, whose measured activation energies are 0.03 to 0.22 eV, r²SCAN+rVV10 and HSE06-D3(BJ) gave no barrier, and CCSD(T) on r²SCAN+rVV10's paths was 67% too low, so all missed our mark. The highest step of one atom's removal didn't predict the measured activation energies of eight whole etches of Si and SiO₂, and missed our mark. Three of those, all by halogens or their atoms, had a stage for which no path to a stable product was found, and the other five were off by 0.8 eV on average (about 80%). These checks, and any counts of repeated searches, are from calculations in our DFT code, another code. The quickest 26 of 28 steps that were searched afresh in both codes had the same sort of outcome, though in one a search found only a part of the path. Their r²SCAN+rVV10 barriers and other energies differed by a mean 0.018 eV (under 2%), and by at most 0.05 eV but for two reaction energies (0.13 and 0.28 eV), whose searches probably found different products. The other 2 weren't compared.", "In a random 44 steps with a whole barrier, a harder search from another seed moved that by a mean 0.04 eV (3%), and lowered no highest saddle by over 0.05 eV, but in two it found only a barrier 0.3 or 0.5 eV (5 or 48%) higher. Of eight with a partial or stray path, it lowered one by 1.05 eV (75% of those barriers' mean). Of 11 with no barrier, it gave a saddle in one. ", "Energies are electronic ones, extrapolated to no smearing, with no zero-point, thermal or entropy terms and no spin–orbit coupling. They hold for this slab and coverage, and the slab's size wasn't varied for this case.", "A radical's barrier depends on the side from which it comes, and even a harder search can miss the best side. "], "doubts": ["Semilocal DFT spreads an unpaired electron too widely, which usually lowers a radical's barriers, and can remove them.", "Some of these results are doubtful; see the notes after them."], "reacting_bonds": {"mechanism_searched": "The radical binds to the reacting Si atom, and the bond parts. An attack on the bond's other atom is another step.", "site_and_mechanism": "directly", "bonds_to_form": ["Si72–H79"], "bonds_to_break": ["Si72–Si46"]}, "outcome": "One saddle was found on the path. One line along which DFT led the etchant did end with the step's bonds made and parted, though it gave no saddle that leads there. In r²SCAN+rVV10 its rough points rose by up to 0.04 eV, and its top lay at -0.07 eV from the reactants apart. So from that line's start the barrier is probably no higher than that rise.", "values": [{"quantity": "barrier"}, {"quantity": "saddle's energy from the gas"}, {"quantity": "reverse barrier"}, {"quantity": "largest rise"}, {"quantity": "adsorption energy", "definition": "The energy of the path's start less that of the reactants apart. It's negative where the gas binds, before it reacts. Only places near the reacting sites were searched.", "eV": {"r²SCAN+rVV10": -0.08, "CCSD(T) on a cluster": -0.01, "HSE06-D3(BJ)": -0.03, "rev-vdW-DF2": -0.07, "RPBE": 0.03, "ωB97M-V on a cluster": 0.02}, "agreement": "The slab's 3 methods with dispersion agree on the sign, and span 0.05 eV.", "zero_point_term_to_add_eV": {"r²SCAN+rVV10": 0.02}}, {"quantity": "reaction energy", "definition": "The energy of the products apart less that of the reactants apart. It's negative where the step releases energy. The surface after was relaxed from this path's end, and may not be in its lowest form.", "eV": {"r²SCAN+rVV10": -0.96, "CCSD(T) on a cluster": -0.95, "HSE06-D3(BJ)": -0.8, "rev-vdW-DF2": -0.99, "RPBE": -1.47, "ωB97M-V on a cluster": -0.92}, "agreement": "The slab's 3 methods with dispersion agree on the sign, and span 0.19 eV, or 20% of r²SCAN+rVV10's value. RPBE, without dispersion, has the same sign as r²SCAN+rVV10.", "zero_point_term_to_add_eV": {"r²SCAN+rVV10": 0.19}}, {"quantity": "reaction energy before anything leaves", "definition": "The energy of the path's end less that of the reactants apart.", "eV": {"r²SCAN+rVV10": -1.32, "CCSD(T) on a cluster": -1.3, "HSE06-D3(BJ)": -1.23, "rev-vdW-DF2": -1.36, "RPBE": -1.28, "ωB97M-V on a cluster": -1.31}, "agreement": "The slab's 3 methods with dispersion agree on the sign, and span 0.13 eV, or 10% of r²SCAN+rVV10's value. RPBE, without dispersion, has the same sign as r²SCAN+rVV10.", "zero_point_term_to_add_eV": {"r²SCAN+rVV10": 0.2}}, {"quantity": "desorption energy of what leaves", "definition": "The energy of the products apart less that of the path's end. It includes the surface's relaxation afterwards, and no barrier to it was searched for.", "eV": {"r²SCAN+rVV10": 0.36, "CCSD(T) on a cluster": 0.35, "HSE06-D3(BJ)": 0.43, "rev-vdW-DF2": 0.37, "RPBE": -0.19, "ωB97M-V on a cluster": 0.4}, "agreement": "The slab's 3 methods with dispersion agree on the sign, and span 0.07 eV, or 19% of r²SCAN+rVV10's value. RPBE, without dispersion, has the opposite sign to r²SCAN+rVV10.", "zero_point_term_to_add_eV": {"r²SCAN+rVV10": -0.01}}], "notes": ["A separate search over sites and conformers found no product of this equation alone that lies more than 0.05 eV below this path's.", "HSE06-D3(BJ)'s values, and any that build on them, are less sure for the saddle, where r²SCAN+rVV10's gap is under 0.3 eV, since exact exchange on so few k-points can open a false gap."], "states": {"about": "All of these are r²SCAN+rVV10's, unless a key names another method. An atom's number is its place in the cell, and a bonded neighbour is any atom within about 1.3 times the sum of the covalent radii, which at a saddle can be a mere contact. Energies count from the surface before the step, with any arriving gas far away. An imaginary wavenumber is from DFT's curvature along a direction that the optimiser's model gave, so its size is roughly a lower limit. Stiff vibrations are the harmonic ones above 1300 cm⁻¹, of the atoms around the reacting bonds alone. An atom's moment is that within its Voronoi cell. A slab's gap and edges are those of the whole thin slab at its k-points, surface states and underside included, so they aren't the material's own. Those points omit Γ, so they can overstate even the slab's gap, and serve only to compare states. Where a molecule has no bound empty level, its LUMO is a state of its box. The dipole is the whole cell's, and is positive where its positive end is on top. Bader's charges are left out where their basins were doubtful, and on a slab with covalent bonds between like atoms, where their signs can mislead. Hirshfeld's are on another scale, and are usually several times smaller. ", "in_order": [{"state": "the surface before the step", "is": "a minimum", "lengths_Å": {"Si72–Si46": 2.34}, "stiff_vibrations_per_cm": [3793, 3807, 3810], "bonded_neighbours_Å": {"Si46": "Si72 2.34, Si37 2.34, Si43 2.35, Si45 2.35", "Si72": "O73 1.64, O77 1.64, O75 1.64, Si46 2.34"}, "hirshfeld_charges_e": {"Si46": -0.01, "Si72": 0.42}, "gap_eV": {"r²SCAN+rVV10": 1.43, "HSE06-D3(BJ)": 1.85}, "band_edges_from_the_vacuum_eV": {"r²SCAN+rVV10": {"highest_filled": -5.01, "lowest_empty": -3.58}, "HSE06-D3(BJ)": {"highest_filled": -5.28, "lowest_empty": -3.43}}, "dipole_e_Å": 0.03}, {"state": "the arriving gas", "is": "an atom of H", "bonded_neighbours_Å": {"H79": "none"}, "hirshfeld_charges_e": {"H79": 0.0}, "moments_muB": {"molecule": 1.0, "H79": 1.0}}, {"state": "the path's start", "is": "a minimum", "energy_eV": -0.08, "lengths_Å": {"Si72–H79": 3.02, "Si72–Si46": 2.34}, "stiff_vibrations_per_cm": [3753, 3784, 3824], "bonded_neighbours_Å": {"Si46": "Si72 2.34, Si37 2.35, Si45 2.35, Si43 2.35", "Si72": "O75 1.63, O77 1.64, O73 1.64, Si46 2.34", "H79": "none"}, "hirshfeld_charges_e": {"Si46": -0.01, "Si72": 0.41, "H79": 0.03}, "moments_muB": {"cell": 1.0, "H79": 0.94}, "gap_eV": {"r²SCAN+rVV10": 1.43, "HSE06-D3(BJ)": 1.86}, "dipole_e_Å": 0.07}, {"state": "the saddle", "is": "a saddle", "lengths_Å": {"Si72–H79": 1.81, "Si72–Si46": 2.38}, "angles_deg": {"Si46–Si72–H79": 176}, "imaginary_wavenumber_per_cm": 444, "stiff_vibrations_per_cm": [3755, 3770, 3783], "bonded_neighbours_Å": {"Si46": "Si43 2.34, Si37 2.35, Si45 2.35, Si72 2.38", "Si72": "O77 1.65, O75 1.66, O73 1.66, H79 1.81, Si46 2.38", "H79": "Si72 1.81"}, "hirshfeld_charges_e": {"Si46": -0.01, "Si72": 0.37, "H79": -0.06}, "moments_muB": {"cell": 1.0, "H79": 0.46}, "gap_eV": {"r²SCAN+rVV10": 0.0, "HSE06-D3(BJ)": 0.02}, "dipole_e_Å": 0.09}, {"state": "the path's end", "is": "a minimum", "energy_eV": -1.32, "lengths_Å": {"Si72–H79": 1.47, "Si72–Si46": 3.64}, "stiff_vibrations_per_cm": [2278, 3790, 3798, 3832], "bonded_neighbours_Å": {"Si46": "Si37 2.32, Si43 2.32, Si45 2.32", "Si72": "H79 1.47, O73 1.63, O75 1.63, O77 1.65", "H79": "Si72 1.47"}, "hirshfeld_charges_e": {"Si46": 0.04, "H79": -0.08}, "moments_muB": {"cell": 1.0, "Si46": 0.6}, "gap_eV": {"r²SCAN+rVV10": 1.11, "HSE06-D3(BJ)": 1.48}, "dipole_e_Å": -0.11}, {"state": "the surface after the step", "is": "a minimum", "bonded_neighbours_Å": {"Si46": "Si37 2.33, Si45 2.33, Si43 2.33"}, "hirshfeld_charges_e": {"Si46": 0.02}, "moments_muB": {"cell": 1.0, "Si46": 0.67}, "gap_eV": {"r²SCAN+rVV10": 1.11, "HSE06-D3(BJ)": 1.51}, "band_edges_from_the_vacuum_eV": {"r²SCAN+rVV10": {"highest_filled": -5.06, "lowest_empty": -3.95}, "HSE06-D3(BJ)": {"highest_filled": -5.3, "lowest_empty": -3.79}}, "dipole_e_Å": 0.0}, {"state": "the leaving gas", "is": "a molecule of SiH₄O₃", "lengths_Å": {"Si72–H79": 1.47}, "stiff_vibrations_per_cm": [2269, 3839, 3856, 3858], "bonded_neighbours_Å": {"Si72": "H79 1.47, O77 1.63, O75 1.63, O73 1.64", "H79": "Si72 1.47"}, "hirshfeld_charges_e": {"Si72": 0.49, "H79": -0.09}, "homo_lumo_gap_eV": {"r²SCAN+rVV10": 7.48, "HSE06-D3(BJ)": 8.07}}]}, "structures": {"about": "Positions in Å of the reacting groups and the atoms that hold them, with the vacuum along +z. The minima and saddles are r²SCAN+rVV10's. The slab is periodic in its plane, so two bonded atoms may be printed a cell apart.", "the path's start": "Si37 5.76 5.55 13.76; Si43 1.92 5.54 13.76; Si45 3.84 2.22 13.77; Si46 3.85 4.44 14.53; Si72 3.84 4.49 16.87; O73 3.83 6.03 17.43; H74 3.21 6.65 17.04; O75 2.53 3.60 17.28; H76 2.42 3.39 18.22; O77 5.15 3.78 17.54; H78 5.95 4.30 17.59; H79 3.46 4.50 19.86", "the saddle": "Si37 5.76 5.53 13.78; Si43 1.94 5.52 13.77; Si45 3.85 2.24 13.78; Si46 3.85 4.44 14.60; Si72 3.83 4.48 16.98; O73 3.89 6.11 17.29; H74 3.06 6.59 17.20; O75 2.36 3.70 17.11; H76 2.05 3.51 18.00; O77 5.29 3.73 17.17; H78 5.63 3.65 18.07; H79 3.78 4.39 18.79", "the path's end": "Si37 5.77 5.55 13.77; Si43 1.91 5.55 13.76; Si45 3.85 2.21 13.78; Si46 3.84 4.44 14.43; Si72 3.69 4.28 18.07; O73 3.51 5.88 17.85; H74 3.17 6.19 17.01; O75 2.39 3.51 17.44; H76 2.49 2.60 17.16; O77 5.00 3.62 17.31; H78 5.87 3.90 17.58; H79 3.83 4.11 19.52"}, "notes_on_the_results": {"doubts": ["In the saddle the slab has no gap over its k-points, as where a carrier spreads through it, so its total moment is only the one that was imposed. "]}, "run_times": ["relaxations with the learned potential PET-MAD and D3(BJ) (78 atoms): 112 s on 8 vCPUs (AMD EPYC).", "search for the step's paths with the learned potential PET-MAD and D3(BJ) (79 atoms): 4,842 s on 16 vCPUs (AMD EPYC).", "starts for a second search with the learned potential PET-MAD and D3(BJ) (79 atoms): 121 s on 8 vCPUs (AMD EPYC).", "searches for saddles and their ends with a learned potential, and not DFT (79 atoms): 43 s on one shared H100.", "single points on a second search's paths with the learned potential PET-MAD and D3(BJ) (79 atoms): 87 s on 4 vCPUs (AMD EPYC).", "search for the lowest product with the learned potential PET-MAD and D3(BJ) (79 atoms): 83 s on 16 vCPUs (AMD EPYC).", "first guesses at the step's saddles with the learned potential PET-MAD and D3(BJ) (79 atoms): 130 s on 16 vCPUs (AMD EPYC).", "relaxations with a learned potential, and not DFT (71 atoms): 4 s on one shared H100.", "checks of the proposed structures with the learned potential PET-MAD and D3(BJ) (79 atoms): 49 s on 8 vCPUs (AMD EPYC).", "search for open lines to the bond with the learned potential PET-MAD and D3(BJ) (79 atoms): 280 s on 16 vCPUs (Intel Xeon).", "single points of a molecule or a capped cluster in HSE06-D3(BJ), ωB97M-V, r²SCAN+rVV10, in a triple-zeta basis, in PySCF, 7 runs (1 to 21 atoms): 7 to 495 s each on 8 vCPUs (AMD EPYC, Intel Xeon).", "CCSD(T) of a molecule or a capped cluster in a triple-zeta basis, with MP2 in a quadruple-zeta one, in PySCF, 5 runs (13 to 21 atoms): 226 to 4,883 s each on 16 vCPUs (AMD EPYC, Intel Xeon).", "CCSD(T) of a molecule or a capped cluster in a triple-zeta basis, with MP2 in a quadruple-zeta one, in PySCF, 2 runs (1 to 8 atoms): 4 to 33 s each on 8 vCPUs (AMD EPYC)."]}